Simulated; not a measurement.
{"property": "how strain changes a point defect's energies", "host": "zinc-blende CdTe", "formula": "CdTe", "defect": "Mo on a site of Cd", "symbol": "Mo_Cd", "method": "Plane-wave PAW DFT, in a supercell of 256 sites with one k-point away from Γ, Gaussian smearing of 0.01 eV and no symmetry, at 0 K and without vibrations, dispersion or spin–orbit coupling. Each charge starts from its own lowest site, structure and spin, which a search of many sites, rebonded shapes and random moves had found in r²SCAN and HSE06, without strain. HSE06 relaxed the atoms to 0.005 eV/Å without strain, and to 0.01 at each strain of the series. DD-r²SCAN and r²SCAN each moved the atoms again, without strain. Each method has its own lattice and elastic constants, and its cutoff's middle is 390 eV in HSE06, 450 eV in DD-r²SCAN and 450 eV in r²SCAN. DD-r²SCAN is a dielectric-dependent global hybrid on r²SCAN, whose 13.3% of exact exchange is the inverse of r²SCAN's optical permittivity. Each relaxed cell was searched for lower electronic states, with an open shell's net spin held. A strained one starts from the unstrained structure and magnetic order, so another form may come lower under strain. Dipoles come from the stress less the perfect supercell's, averaged over the defect's own symmetry. Charged formation energies have Kumagai and Oba's correction, with r²SCAN's static permittivity and its slope in the strain. Their dipoles take the band edge's own slope, in place of the program's estimated offset.", "known_error": "Against measurements, and as a share of their mean size, HSE06 missed the volumes of 12 dopants in Si, Ge, GaAs and diamond by 20% on average, the pressure shifts of 16 levels in Si, Ge, GaAs and InP by 19%, and the traceless dipoles of 6 defects in Si and diamond by 26%, with every clear sign right. Most of those levels' shifts are largely the band's own. No other host was checked, and so no oxide or nitride.", "definitions": "Strain and stress are positive in tension. The conventional cell's a lies along x and its b in the plane of x and y, and tensors are listed as xx, yy, zz, yz, xz and xy. The elastic dipole is minus the formation energy's slope in the strain, with the atoms' chemical potentials fixed. The relaxation volume is that energy's slope in the pressure, where 1 Å³ is 6.24 meV/GPa. It's the crystal's change of volume at a fixed number of sites. An atom's listed neighbours are only its nearest, and may leave out bonds that are over about a tenth longer. A charged defect's values depend on where its electrons go, and have the Fermi level tied to the valence band's top unless they name the conduction band. Where a strain splits either edge, dipoles and slopes take its mean, while the series takes the highest valence state and the lowest conduction one. Under biaxial strain the crystal is a film on the named plane with a free face, and under uniaxial stress a bar along the named direction with free sides, both by linear elasticity. Slopes are for the printed orientation under each equivalent plane or direction. The series takes at each sign the one that lowers the energy most, as if the defect could turn. Each charge is oriented and turned by itself, so the difference of two charges' printed slopes needn't be a level's.", "notes": [], "host_crystal": {"space_group": "F-43m", "a_b_c_Å": {"HSE06": [6.564, 6.564, 6.564], "DD-r²SCAN": [6.542, 6.542, 6.542], "r²SCAN": [6.557, 6.557, 6.557]}, "volume_per_atom_Å3": {"HSE06": 35.35, "DD-r²SCAN": 34.99, "r²SCAN": 35.25}, "bulk_modulus_GPa": {"HSE06": 40, "DD-r²SCAN": 42, "r²SCAN": 40}, "elastic_constants_in_HSE06_GPa": {"C11": 52, "C12": 33, "C44": 20}, "band_gap_eV": {"HSE06": 1.5, "DD-r²SCAN": 1.83, "r²SCAN": 1.17}, "gap_under_pressure_meV_per_GPa": {"HSE06": 86.0, "DD-r²SCAN": 83.7, "r²SCAN": 79.7}, "dipole_to_add_per_unit_charge_for_the_conduction_band_in_HSE06_eV": [3.4, 3.4, 3.4, 0.0, 0.0, 0.0]}, "states": [{"charge": 2, "net_spin_μB": 2, "structure_in_HSE06": {"point_group_within_0.04_Å": "-43m", "in_words": "One Mo has 4 Te at 2.65 Å, and lies on a site of Cd, which in the perfect crystal has 4 neighbours at a mean 2.84 Å. The largest moments, in μB, are 1.79 on Mo.", "nearest_atoms_Å": ["Mo 0.00 0.00 0.00", "Te -1.53 -1.53 -1.53", "Te 1.53 1.53 -1.53", "Te 1.53 -1.53 1.53", "Te -1.53 1.53 1.53"]}, "Bader_charges_and_volumes_in_HSE06": "Mo +0.93 e and 22.1 Å³; the perfect host's Cd +0.63 e and 24.9 Å³; the perfect host's Te -0.63 e and 45.7 Å³", "elastic_dipole_eV": {"HSE06": [1.6, 1.6, 1.6, 0.0, 0.0, 0.0], "DD-r²SCAN": [1.7, 1.7, 1.7, 0.0, 0.0, 0.0], "r²SCAN": [1.4, 1.4, 1.4, 0.0, 0.0, 0.0]}, "relaxation_volume_Å3": {"HSE06": 6.6, "DD-r²SCAN": 6.4, "r²SCAN": 5.5}, "relaxation_volume_with_the_Fermi_level_at_the_conduction_band_Å3": {"HSE06": 34.1, "DD-r²SCAN": 33.2, "r²SCAN": 31.0}, "slopes_of_the_formation_energy": {"meV_per_%_of_biaxial_strain": {"(0 0 1), (0 1 0), (1 0 0)": {"HSE06": -11, "DD-r²SCAN": -11, "r²SCAN": -9}}, "meV_per_%_of_strain_under_uniaxial_stress": {"[1 1 0], [1 -1 0], [1 0 -1], [0 1 1], [0 1 -1], [1 0 1]": {"HSE06": -6, "DD-r²SCAN": -5, "r²SCAN": -5}}}}, {"charge": 1, "net_spin_μB": 3, "structure_in_HSE06": {"point_group_within_0.04_Å": "mm2", "in_words": "One Mo has 4 Te at 2.71 to 2.73 Å, and lies 0.18 Å from a site of Cd, which in the perfect crystal has 4 neighbours at a mean 2.84 Å. The largest moments, in μB, are 2.59 on Mo.", "nearest_atoms_Å": ["Mo 0.00 0.00 0.00", "Te 1.51 -1.51 1.67", "Te -1.51 1.51 1.67", "Te 1.69 1.69 -1.32", "Te -1.69 -1.69 -1.32"]}, "Bader_charges_and_volumes_in_HSE06": "Mo +0.91 e and 23.8 Å³", "elastic_dipole_eV": {"HSE06": [0.1, 0.1, -1.9, 0.0, 0.0, 2.2], "DD-r²SCAN": [0.2, 0.2, -1.8, 0.0, 0.0, 2.3], "r²SCAN": [0.0, 0.0, -1.9, 0.0, 0.0, 2.2]}, "relaxation_volume_Å3": {"HSE06": -2.4, "DD-r²SCAN": -1.9, "r²SCAN": -2.6}, "relaxation_volume_with_the_Fermi_level_at_the_conduction_band_Å3": {"HSE06": 11.3, "DD-r²SCAN": 11.5, "r²SCAN": 10.2}, "slopes_of_the_formation_energy": {"meV_per_%_of_biaxial_strain": {"(0 0 1)": {"HSE06": -27, "DD-r²SCAN": -28, "r²SCAN": -26}, "(0 1 0), (1 0 0)": {"HSE06": 20, "DD-r²SCAN": 19, "r²SCAN": 19}}, "meV_per_%_of_strain_under_uniaxial_stress": {"[1 1 0]": {"HSE06": -36, "DD-r²SCAN": -37, "r²SCAN": -35}, "[1 -1 0], [1 0 -1], [0 1 1], [0 1 -1], [1 0 1]": {"HSE06": 10, "DD-r²SCAN": 9, "r²SCAN": 9}}}}, {"charge": 0, "net_spin_μB": 4, "structure_in_HSE06": {"point_group_within_0.04_Å": "-42m", "in_words": "One Mo has 4 Te at 2.80 Å, and lies on a site of Cd, which in the perfect crystal has 4 neighbours at a mean 2.84 Å. The largest moments, in μB, are 3.36 on Mo.", "nearest_atoms_Å": ["Mo 0.00 0.00 0.00", "Te 1.48 -1.68 1.68", "Te -1.49 1.68 1.68", "Te -1.49 -1.68 -1.68", "Te 1.48 1.68 -1.68"]}, "Bader_charges_and_volumes_in_HSE06": "Mo +0.80 e and 26.4 Å³", "elastic_dipole_eV": {"HSE06": [-3.5, 0.3, 0.3, 0.0, 0.0, 0.0], "DD-r²SCAN": [-3.4, 0.4, 0.4, 0.0, 0.0, 0.0], "r²SCAN": [-3.5, 0.2, 0.2, 0.0, 0.0, 0.0]}, "relaxation_volume_Å3": {"HSE06": -3.9, "DD-r²SCAN": -3.2, "r²SCAN": -4.2}, "slopes_of_the_formation_energy": {"meV_per_%_of_biaxial_strain": {"(0 0 1), (0 1 0)": {"HSE06": 36, "DD-r²SCAN": 36, "r²SCAN": 36}, "(1 0 0)": {"HSE06": -51, "DD-r²SCAN": -55, "r²SCAN": -51}}, "meV_per_%_of_strain_under_uniaxial_stress": {"[1 1 0], [1 -1 0], [1 0 -1], [1 0 1]": {"HSE06": 18, "DD-r²SCAN": 18, "r²SCAN": 18}, "[0 1 1], [0 1 -1]": {"HSE06": -25, "DD-r²SCAN": -27, "r²SCAN": -26}}}}], "levels": [{"transition": "(+2/+1)", "above_the_valence_band_eV": {"HSE06": 0.43, "DD-r²SCAN": 0.51, "r²SCAN": 0.37}, "growth_of_its_distance_from_the_valence_band_meV_per_GPa": {"HSE06": -56, "DD-r²SCAN": -52, "r²SCAN": -50}, "growth_of_its_distance_from_the_conduction_band_meV_per_GPa": {"HSE06": 142, "DD-r²SCAN": 135, "r²SCAN": 130}}, {"transition": "(+1/0)", "above_the_valence_band_eV": {"HSE06": 0.88, "DD-r²SCAN": 1.0, "r²SCAN": 0.8}, "growth_of_its_distance_from_the_valence_band_meV_per_GPa": {"HSE06": -9, "DD-r²SCAN": -8, "r²SCAN": -10}, "growth_of_its_distance_from_the_conduction_band_meV_per_GPa": {"HSE06": 95, "DD-r²SCAN": 92, "r²SCAN": 90}}], "agreement_of_the_methods": "Each of the defect's volumes and slopes has 3 methods. Of the 18 that aren't close to zero, they agree on every sign, and their range is a median 9% of the largest size. They agree on the order of the charges' volumes.", "series_in_HSE06": {"hydrostatic_pressure": {"volume_change_%": [-1.5, 0.0, 1.5], "pressure_GPa": [0.61, 0.0, -0.57], "band_gap_eV": [1.552, 1.501, 1.45], "charge_+2": {"change_in_formation_energy_meV": [24, 0, -26], "the_same_at_the_conduction_band_meV": [127, 0, -127], "mean_distance_from_Mo_to_its_4_nearest_Te_Å": [2.638, 2.645, 2.652]}, "charge_+1": {"change_in_formation_energy_meV": [-10, 0, 8], "the_same_at_the_conduction_band_meV": [42, 0, -42], "mean_distance_from_Mo_to_its_4_nearest_Te_Å": [2.712, 2.721, 2.731]}, "charge_0": {"change_in_formation_energy_meV": [-15, 0, 14], "mean_distance_from_Mo_to_its_4_nearest_Te_Å": [2.784, 2.798, 2.812]}, "(+2/+1)_above_the_valence_band_eV": [0.399, 0.432, 0.466], "(+1/0)_above_the_valence_band_eV": [0.872, 0.877, 0.883]}, "biaxial_strain_on_(0 0 1)_unless_another_is_named": {"strain_%": [-2.0, -1.0, 0.0, 1.0, 2.0], "stress_GPa": [-0.88, -0.43, 0.0, 0.41, 0.79], "volume_change_per_unit_strain": 0.7, "band_gap_eV": [1.487, 1.497, 1.501, 1.427, 1.356], "rise_of_the_valence_top_beyond_its_mean_slope_meV": [56, 27, 0, 48, 92], "what_spin–orbit_coupling_would_add_to_that_rise_meV": [2, 1, 0, -23, -43], "charge_+2": {"change_in_formation_energy_meV": [127, 63, 0, 84, 154], "the_same_at_the_conduction_band_meV": [100, 56, 0, -64, -135], "mean_distance_from_Mo_to_its_4_nearest_Te_Å": [2.639, 2.642, 2.645, 2.648, 2.651]}, "charge_+1": {"plane": ["(0 1 0)", "(0 1 0)", null, "(0 0 1)", "(0 0 1)"], "change_in_formation_energy_meV": [-29, -6, 0, 21, 38], "the_same_at_the_conduction_band_meV": [-42, -9, 0, -52, -107], "mean_distance_from_Mo_to_its_4_nearest_Te_Å": [2.713, 2.718, 2.721, 2.726, 2.73]}, "charge_0": {"plane": ["(0 0 1)", "(0 0 1)", null, "(1 0 0)", "(1 0 0)"], "change_in_formation_energy_meV": [-78, -37, 0, -51, -100], "mean_distance_from_Mo_to_its_4_nearest_Te_Å": [2.785, 2.791, 2.798, 2.802, 2.807]}, "(+2/+1)_above_the_valence_band_eV": [0.276, 0.364, 0.432, 0.37, 0.316], "(+1/0)_above_the_valence_band_eV": [0.828, 0.845, 0.877, 0.805, 0.739]}, "uniaxial_stress_along_[1 1 0]_unless_another_is_named": {"strain_%": [-1.0, 0.0, 1.0], "stress_GPa": [-0.42, 0.0, 0.41], "volume_change_per_unit_strain": 0.35, "band_gap_eV": [1.472, 1.501, 1.464], "rise_of_the_valence_top_beyond_its_mean_slope_meV": [40, 0, 24], "what_spin–orbit_coupling_would_add_to_that_rise_meV": [-18, 0, -5], "charge_+2": {"change_in_formation_energy_meV": [84, 0, 41], "the_same_at_the_conduction_band_meV": [27, 0, -32], "mean_distance_from_Mo_to_its_4_nearest_Te_Å": [2.643, 2.645, 2.647]}, "charge_+1": {"direction": ["[1 0 -1]", null, "[1 1 0]"], "change_in_formation_energy_meV": [26, 0, -12], "the_same_at_the_conduction_band_meV": [-3, 0, -48], "mean_distance_from_Mo_to_its_4_nearest_Te_Å": [2.719, 2.721, 2.724]}, "charge_0": {"direction": ["[1 1 0]", null, "[0 1 1]"], "change_in_formation_energy_meV": [-20, 0, -26], "mean_distance_from_Mo_to_its_4_nearest_Te_Å": [2.794, 2.798, 2.8]}, "(+2/+1)_above_the_valence_band_eV": [0.374, 0.432, 0.38], "(+1/0)_above_the_valence_band_eV": [0.831, 0.877, 0.863]}}, "run_times": ["HSE06 relaxation and search for lower states of the perfect supercell, in the DFT code (256 atoms): 171 s on one H100.", "HSE06 relaxation and search for lower states, in the DFT code, 3 runs (256 atoms): 182 to 362 s each on one H100.", "HSE06 relaxations and searches for lower states under strain of the perfect supercell, in the DFT code, 7 runs (256 atoms): 313 to 651 s each on one H100.", "HSE06 relaxations and searches for lower states under strain, in the DFT code, 3 runs (256 atoms): 1,358 to 2,152 s each on one H100.", "DD-r²SCAN relaxation and search for lower states of the perfect supercell, in the DFT code (256 atoms): 246 s on one H100.", "DD-r²SCAN relaxation and search for lower states, in the DFT code, 3 runs (256 atoms): 282 to 405 s each on one H100.", "r²SCAN relaxation and search for lower states of the perfect supercell, in the DFT code (256 atoms): 874 s on 32 vCPUs (Intel Xeon).", "r²SCAN relaxation and search for lower states, in the DFT code, 3 runs (256 atoms): 1,660 to 2,029 s each on 32 vCPUs (AMD EPYC 9755)."]}